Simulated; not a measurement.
{"formula": "Tl5Se2I", "space_group": "I4/mcm", "property": "effective masses", "method": {"name": "r²SCAN+rVV10 without spin–orbit coupling or phonons, as the bare bands' conductivity masses, averaged over each edge's carriers at 300 K", "program": "The DFT code and BoltzTraP2 26.3.1", "known_error": "Without spin–orbit coupling, masses in compounds of Tl, Pb, Bi, Po or At can be far off, and in our tests on two lead chalcogenides were about four times the measured ones or more."}, "notes": ["A carrier's mass is the harmonic mean over directions.", "The distance to the next band is the least at one k-point, among the states within 0.1 eV of the edge.", "Spin–orbit coupling on its heavy atoms can change the masses markedly.", "The remaining notes are on the crystal's structure and ground state.", "Without spin–orbit coupling, a narrow gap in r²SCAN+rVV10 of a compound of Sb, Te, Hg or Tl can be too wide as well as too narrow.", "With spin–orbit coupling a gap in r²SCAN+rVV10 is usually too narrow, so it needn't be nearer the real one than the gap without."], "values": {"electron_mass_mₑ": 0.33, "electron_masses_by_direction_mₑ": {"in the ab plane": 0.33, "along c": 0.34}, "electron_density_of_states_mass_mₑ": 0.55, "effective_density_of_conduction_states_at_300_K_per_cm3": 1e+19, "conduction_bottom_at": "Γ", "distance_to_the_next_conduction_band_eV": 0.03, "hole_mass_mₑ": 0.36, "hole_masses_by_direction_mₑ": {"in the ab plane": 0.51, "along c": 0.23}, "hole_density_of_states_mass_mₑ": 0.5, "effective_density_of_valence_states_at_300_K_per_cm3": 8.8e+18, "valence_top_at": "Γ", "distance_to_the_next_valence_band_eV": 0.01}, "structure": {"cell": {"a": 8.671, "c": 13.521}, "sites": [["Tl", "4c", 0, 0, 0], ["Tl", "16l", 0.1436, 0.6436, 0.1399], ["Se", "8h", 0.3385, 0.8385, 0], ["I", "4a", 0, 0, 0.25]], "relaxed_in": "r²SCAN+rVV10", "starting_structure": "a calculated one from the Materials Project"}, "ground_state": {"method": "r²SCAN+rVV10", "program": "dft", "energy_above_hull_meV_per_atom": 0, "magnetic_order": "none"}, "run_times": {"this_property": ["r²SCAN+rVV10 single point with band energies, 6 runs (16 atoms, 75 k-points): from 9 s (bands at 18 k-points) to 53 s (bands at 320 k-points) on 16 vCPUs (AMD EPYC), summing to 3.3 min.", "BoltzTraP2, band interpolation and Boltzmann transport (16 atoms, 5 bands, 607 irreducible k-points): 9 s on 4 vCPUs (AMD EPYC).", "Together these used 53 vCPU-minutes."]}}